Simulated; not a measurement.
{"material": "amorphous SiO₂/largely crystalline HfO₂ with an oxide layer of 75% Pr and 25% Gd", "family": "dipole layers between amorphous silica and largely crystalline hafnia", "design": {"dopant": "Pr", "codopant": "Gd", "share": 25}, "added_cations_1e14_per_cm2": {"Gd": 1.81, "Pr": 5.44}, "method": "Learned potentials made this structure. NEP89 quenched the two films, and PET-MAD relaxed them, and then, with every mass set to 25 u, melted the middle of the stack at 5000 K, held it at 3200 K for 4.5 ps, cooled it to 1400 K in 9 ps and then to 100 K, and relaxed it. r²SCAN in VASP at 420 eV (PAW, Γ point, dipole correction) then relaxed it for up to 12 steps, towards 0.12 eV/Å. Atoms tagged 0 stayed where the potentials put them, and those tagged 2 moved as one body. A threshold shift is the vacuum step of a blank, which is the same stack with a layer of HfO₂, less this stack's. The learned potential is poor for open 4f shells, so it melted Y in place of Gd, and only the DFT relaxation tells the two apart. There Gd is trivalent, with its 4f electrons held in the core, so their levels are left out of the gap. The learned potential is poor for open 4f shells, so it melted La in place of Pr, and only the DFT relaxation tells the two apart. There Pr is trivalent, with its 4f electrons held in the core, so their levels are left out of the gap. Our DFT code has no PAW file of Eu, Gd or Yb with 4f in the core, so VASP calculated these cells. The undoped ones are our DFT code's.", "check_against_measurements": "This method missed its check: for six elements, differences between mean shifts were 0.32 V off, where 0.25 was allowed and predicting no change gives 0.44. That supports a large change's direction, and not its size. The other quantities are unchecked. Measured with Gd alone, in other stacks: about −0.35 V from a cap of unknown dose, though +0.11 V without the gate's silicon overlayer (Caraveo-Frescas et al., Applied Physics Letters, 2012). No measured shift was compared for Pr.", "limits": "There is no silicon channel, gate metal or fixed charge, and the layer was put at the interface by hand. The potentials have no explicit long-range electrostatics. PET-MAD's energies favour large dipoles more than r²SCAN's do, so it probably exaggerates differences between layers. The slab's free faces can set its gap. The melt's height is fixed by an assumed volume for each oxide, which the added thickness mostly repeats.", "note": "This is one small glass. Its step scatters from glass to glass by 0.6 to 1.2 V, depending on the layer, so only the mean of many is a prediction. A state's shares are of its weight inside VASP's PAW spheres, and another division would give other shares.", "caution": "Some of these results are doubtful; see the notes after them.", "zero_of_the_shifts": "The blank only adds HfO₂ to HfO₂, which should shift nothing, yet its vacuum step lies 0.26 ± 0.05 V from that of the stack with no layer, for an unknown cause. So the zero of these shifts is unsure by about that much, and those from the blank were mostly more negative than the measured ones.", "threshold_shift_of_all_cells_V": {"mean": -0.551, "standard_error": 0.065, "cells": 128, "mean_from_the_stack_with_no_layer": -0.287}, "r2SCAN": {"vacuum_step_hafnia_less_silica_eV": -1.306, "slab_gap_eV": 4.033, "highest_filled_state_shares": {"O": 0.94, "Si": 0.0, "Hf": 0.01, "Pr": 0.03, "Gd": 0.02}, "lowest_empty_state_shares": {"O": 0.28, "Si": 0.02, "Hf": 0.25, "Pr": 0.34, "Gd": 0.11}, "threshold_shift_V": -0.076, "largest_force_left_eV_per_angstrom": 0.209, "dopants": {"Gd": {"effective_coordination_number": 6.01, "oxygen_bond_angstrom": 2.316, "share_of_its_oxygens_on_Si": 0.15, "share_of_its_oxygens_on_Hf": 0.85}, "Pr": {"effective_coordination_number": 4.36, "oxygen_bond_angstrom": 2.344, "share_of_its_oxygens_on_Si": 0.6, "share_of_its_oxygens_on_Hf": 0.35}}, "Si_O_Si_bridges": 41, "oxygens_on_one_Si": 14, "O_O_bonds": 0}, "structure_from_the_learned_potentials": {"cell_angstrom": [10.5, 10.5, 30.0], "elements": "O O O O O O O O Si O Si O O O Si O Si O O Si O Si O O Si Si Si O O O Si O O O Si O Si O O O Si O O O O O O O O Si Si Si Si O Si O O O O Si O O Si O Si O Si O O O Si Si Hf O O Hf Hf O O O O Hf O O O O O Hf O Hf O O O O Hf O O Hf O Hf O Hf O O O O O O Hf O O O O Hf Hf Hf O Hf O O Hf O O O Hf O Hf O O O Hf Hf O O Hf O Hf O O O Hf O Hf O Pr O O O Pr O O Pr O O Pr Pr Gd O O O O Gd Pr O", "tags": "00101010110110110010100000011110010101010110100010100010111100111010101121212222121221211112112121121212221122221211212211212212212211211112121111111111111111111111", "positions_angstrom": [[5.346, 7.885, 5.767], [6.791, 5.822, 6.168], [9.997, 4.592, 14.391], [0.037, 2.566, 6.983], [8.037, 3.947, 12.682], [3.437, 4.273, 8.402], [10.478, 3.353, 12.061], [1.665, 0.792, 6.015], [3.778, 8.565, 11.851], [6.73, 0.581, 10.752], [1.586, 2.216, 6.777], [7.36, 4.827, 10.301], [0.046, 8.208, 11.446], [2.336, 8.826, 7.513], [7.38, 10.146, 9.628], [1.711, 3.538, 10.137], [7.77, 0.373, 6.616], [4.191, 5.452, 6.143], [7.348, 3.579, 16.019], [1.474, 7.513, 7.99], [2.848, 4.398, 13.32], [8.383, 5.905, 6.437], [7.542, 0.557, 8.211], [5.347, 9.317, 7.963], [9.937, 8.491, 6.227], [5.214, 8.133, 9.078], [2.143, 9.734, 6.152], [0.775, 0.108, 13.732], [5.768, 4.947, 12.369], [4.128, 8.289, 10.259], [9.903, 9.701, 11.249], [5.153, 6.782, 8.162], [8.458, 3.424, 8.302], [2.357, 1.892, 12.473], [2.932, 2.97, 9.217], [5.001, 8.339, 12.827], [5.375, 6.476, 6.565], [5.224, 8.291, 16.971], [8.534, 5.994, 8.062], [3.007, 9.971, 12.126], [9.028, 3.075, 6.804], [9.3, 1.981, 13.909], [9.952, 4.834, 9.882], [8.937, 9.77, 6.316], [0.933, 5.718, 11.639], [9.098, 7.178, 5.69], [3.725, 9.862, 5.711], [1.899, 6.135, 7.21], [8.956, 9.795, 9.982], [8.52, 4.809, 9.172], [9.477, 3.502, 13.324], [2.922, 4.879, 6.971], [5.168, 9.394, 6.335], [10.449, 7.977, 7.681], [4.577, 9.771, 17.116], [0.84, 8.941, 5.448], [6.684, 8.607, 9.733], [0.655, 0.24, 11.181], [9.027, 10.015, 12.62], [1.727, 0.43, 12.411], [6.382, 10.398, 5.902], [2.355, 1.893, 8.163], [1.262, 7.212, 11.098], [4.117, 2.398, 10.086], [9.651, 0.361, 13.93], [8.192, 1.866, 6.107], [3.033, 2.823, 13.638], [2.261, 3.598, 6.179], [1.656, 7.24, 9.559], [8.988, 4.465, 5.952], [0.557, 4.294, 10.904], [7.276, 5.244, 11.92], [3.964, 2.403, 24.127], [4.167, 6.077, 18.67], [2.676, 4.156, 24.497], [5.584, 7.686, 19.028], [1.299, 4.155, 23.027], [0.177, 9.405, 22.731], [7.957, 5.898, 22.536], [7.951, 9.4, 22.536], [1.666, 2.134, 18.903], [3.961, 9.403, 24.128], [1.547, 4.02, 20.83], [5.43, 5.904, 22.729], [5.115, 7.653, 24.548], [6.798, 4.151, 20.772], [2.703, 9.403, 22.544], [5.389, 4.166, 18.925], [1.62, 5.871, 19.05], [0.406, 4.053, 19.08], [6.847, 0.755, 20.919], [7.921, 7.652, 24.489], [1.573, 9.544, 18.916], [4.068, 4.228, 20.455], [1.298, 7.656, 23.029], [9.302, 7.557, 20.33], [2.67, 0.653, 24.499], [2.883, 9.426, 20.44], [4.16, 7.747, 20.524], [3.967, 5.903, 24.125], [3.462, 6.052, 15.392], [6.55, 4.154, 23.022], [1.548, 0.644, 20.943], [10.362, 7.656, 24.552], [5.117, 4.154, 24.55], [2.673, 7.656, 24.5], [9.593, 2.3, 18.623], [9.51, 5.565, 18.512], [9.21, 9.403, 24.12], [2.707, 5.907, 22.544], [0.179, 2.405, 22.731], [5.426, 9.405, 22.732], [4.323, 2.279, 18.905], [9.212, 2.404, 24.121], [5.592, 0.695, 19.367], [0.252, 0.602, 19.315], [5.113, 0.654, 24.552], [2.965, 2.376, 20.487], [7.92, 0.656, 24.485], [10.36, 0.654, 24.549], [2.703, 5.628, 17.199], [6.777, 9.416, 19.082], [7.923, 4.156, 24.498], [6.822, 7.539, 20.808], [6.543, 0.655, 23.02], [7.953, 2.412, 22.537], [8.268, 9.316, 20.395], [0.182, 5.906, 22.736], [10.364, 4.152, 24.551], [2.351, 2.488, 15.03], [1.296, 0.655, 23.027], [9.211, 5.902, 24.123], [9.492, 9.622, 18.679], [1.511, 4.037, 17.264], [6.546, 7.655, 23.019], [4.092, 0.634, 20.789], [2.985, 6.05, 20.496], [6.744, 5.89, 18.713], [1.631, 7.696, 20.881], [2.705, 2.401, 22.545], [8.165, 5.83, 20.284], [5.427, 2.405, 22.731], [8.203, 2.454, 20.416], [1.09, 6.76, 16.578], [7.84, 1.525, 16.716], [9.327, 0.674, 20.721], [2.517, 7.505, 12.11], [7.896, 6.672, 12.228], [5.3, 4.774, 14.76], [8.824, 10.323, 15.183], [4.67, 2.58, 13.647], [8.651, 5.377, 16.263], [4.395, 4.07, 17.07], [4.263, 9.614, 18.792], [5.721, 2.468, 11.534], [1.587, 6.048, 14.164], [2.99, 2.162, 16.979], [6.857, 2.408, 18.827], [7.079, 6.456, 15.04], [9.366, 4.114, 20.56], [5.758, 0.47, 17.18], [0.326, 7.697, 18.718], [7.1, 8.213, 13.632], [3.329, 10.481, 16.458]]}, "structure_after_r2SCAN": {"cell_angstrom": [10.5, 10.5, 30.0], "elements": "O O O O O O O O Si O Si O O O Si O Si O O Si O Si O O Si Si Si O O O Si O O O Si O Si O O O Si O O O O O O O O Si Si Si Si O Si O O O O Si O O Si O Si O Si O O O Si Si Hf O O Hf Hf O O O O Hf O O O O O Hf O Hf O O O O Hf O O Hf O Hf O Hf O O O O O O Hf O O O O Hf Hf Hf O Hf O O Hf O O O Hf O Hf O O O Hf Hf O O Hf O Hf O O O Hf O Hf O Pr O O O Pr O O Pr O O Pr Pr Gd O O O O Gd Pr O", "tags": "00101010110110110010100000011110010101010110100010100010111100111010101121212222121221211112112121121212221122221211212211212212212211211112121111111111111111111111", "positions_angstrom": [[5.346, 7.885, 5.767], [6.791, 5.822, 6.168], [10.192, 4.338, 14.342], [0.037, 2.566, 6.983], [8.077, 3.882, 12.763], [3.437, 4.273, 8.402], [10.411, 3.19, 11.933], [1.665, 0.792, 6.015], [3.833, 8.416, 11.887], [6.85, 0.575, 10.741], [1.586, 2.216, 6.777], [7.416, 4.772, 10.363], [0.062, 8.074, 11.41], [2.336, 8.826, 7.513], [7.43, 10.111, 9.607], [1.707, 3.509, 10.114], [7.77, 0.373, 6.616], [4.191, 5.452, 6.143], [7.506, 3.269, 15.964], [1.474, 7.513, 7.99], [2.907, 4.197, 13.045], [8.383, 5.905, 6.437], [7.542, 0.557, 8.211], [5.347, 9.317, 7.963], [9.937, 8.491, 6.227], [5.214, 8.133, 9.078], [2.143, 9.734, 6.152], [0.78, -0.035, 13.69], [5.864, 4.969, 12.418], [4.156, 8.242, 10.278], [9.933, 9.559, 11.16], [5.153, 6.782, 8.162], [8.458, 3.424, 8.302], [2.359, 1.725, 12.378], [2.932, 2.97, 9.217], [5.067, 8.181, 12.847], [5.375, 6.476, 6.565], [5.489, 7.872, 16.787], [8.534, 5.994, 8.062], [3.029, 9.787, 12.208], [9.028, 3.075, 6.804], [9.32, 1.791, 13.859], [9.974, 4.823, 9.839], [8.937, 9.77, 6.316], [0.911, 5.613, 11.658], [9.098, 7.178, 5.69], [3.725, 9.862, 5.711], [1.899, 6.135, 7.21], [9.011, 9.702, 9.879], [8.52, 4.809, 9.172], [9.53, 3.317, 13.279], [2.922, 4.879, 6.971], [5.168, 9.394, 6.335], [10.449, 7.977, 7.681], [4.784, 9.324, 16.942], [0.84, 8.941, 5.448], [6.698, 8.595, 9.705], [0.713, 0.062, 11.115], [9.039, 9.878, 12.513], [1.751, 0.26, 12.369], [6.382, 10.398, 5.902], [2.355, 1.893, 8.163], [1.286, 7.092, 11.09], [4.13, 2.381, 10.057], [9.652, 0.17, 13.828], [8.192, 1.866, 6.107], [3.22, 2.66, 13.394], [2.261, 3.598, 6.179], [1.68, 7.183, 9.551], [8.988, 4.465, 5.952], [0.535, 4.218, 10.876], [7.38, 5.223, 11.996], [4.166, 1.909, 23.962], [4.342, 5.641, 18.506], [2.877, 3.662, 24.332], [5.775, 7.21, 18.857], [1.5, 3.661, 22.862], [0.378, 8.911, 22.565], [8.158, 5.404, 22.371], [8.152, 8.906, 22.371], [1.816, 1.652, 18.772], [4.162, 8.909, 23.962], [1.717, 3.498, 20.688], [5.631, 5.41, 22.564], [5.317, 7.159, 24.383], [6.981, 3.673, 20.634], [2.904, 8.909, 22.379], [5.568, 3.685, 18.789], [1.82, 5.335, 18.926], [0.587, 3.569, 18.949], [7.036, 0.265, 20.76], [8.122, 7.158, 24.323], [1.761, 9.096, 18.766], [4.23, 3.767, 20.285], [1.5, 7.162, 22.864], [9.468, 7.073, 20.214], [2.872, 0.159, 24.334], [3.077, 8.959, 20.275], [4.358, 7.298, 20.353], [4.168, 5.409, 23.96], [3.652, 5.607, 15.322], [6.751, 3.661, 22.857], [1.736, 0.158, 20.791], [10.563, 7.162, 24.387], [5.318, 3.66, 24.384], [2.874, 7.162, 24.335], [9.732, 1.789, 18.462], [9.689, 5.091, 18.41], [9.411, 8.909, 23.955], [2.908, 5.413, 22.378], [0.38, 1.912, 22.566], [5.627, 8.912, 22.567], [4.496, 1.803, 18.786], [9.413, 1.91, 23.955], [5.76, 0.216, 19.229], [0.424, 0.117, 19.184], [5.314, 0.161, 24.386], [3.127, 1.891, 20.332], [8.121, 0.162, 24.32], [10.561, 0.16, 24.384], [2.862, 5.104, 17.066], [6.942, 8.938, 18.95], [8.124, 3.663, 24.332], [7.0, 7.051, 20.646], [6.744, 0.161, 22.854], [8.155, 1.918, 22.372], [8.44, 8.838, 20.247], [0.383, 5.412, 22.571], [10.565, 3.659, 24.386], [2.773, 2.326, 14.881], [1.498, 0.161, 22.862], [9.412, 5.408, 23.958], [9.661, 9.134, 18.567], [1.637, 3.535, 17.134], [6.747, 7.161, 22.854], [4.274, 0.141, 20.633], [3.197, 5.598, 20.339], [6.925, 5.416, 18.575], [1.836, 7.215, 20.707], [2.906, 1.907, 22.38], [8.346, 5.35, 20.148], [5.628, 1.912, 22.566], [8.384, 1.965, 20.278], [1.24, 6.271, 16.46], [8.008, 1.201, 16.646], [9.515, 0.196, 20.588], [2.568, 7.331, 12.098], [8.056, 6.624, 12.293], [5.547, 4.4, 14.731], [8.832, 10.044, 15.061], [4.853, 2.444, 13.295], [8.857, 5.047, 16.182], [4.562, 3.602, 16.981], [4.437, 9.153, 18.605], [5.918, 2.561, 11.252], [1.774, 5.78, 14.074], [3.18, 1.678, 16.814], [7.006, 1.942, 18.721], [7.235, 6.133, 15.048], [9.54, 3.611, 20.408], [5.94, 0.052, 17.047], [0.518, 7.207, 18.594], [7.11, 8.009, 13.802], [3.536, 9.992, 16.234]]}, "notes_on_the_results": {"known_limit": "Where our DFT code holds a lanthanide's 4f shell in the core, it uses pslibrary's PAW files with an added f projector. That projector was set by agreement with VASP, so a repeat in VASP isn't wholly independent. "}, "run_times": ["melt and quench of 2 cells with the learned potential PET-MAD, 64 runs (164 atoms): 1,934 to 5,823 s each on 4 vCPUs (AMD EPYC, Intel Xeon).", "r²SCAN relaxation in VASP, 128 runs (164 atoms): 898 to 4,539 s each on 16 vCPUs (AMD EPYC, Intel Xeon).", "HSE06 single point in VASP, 4 runs (164 atoms): 1,324 to 2,390 s each on 16 vCPUs (AMD EPYC, Intel Xeon)."]}